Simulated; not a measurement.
{"formula": "GaAlAs2", "space_group": "P-4m2", "property": "a dopant's or impurity's charge states, levels and formation energy", "of": {"defect": "interstitial Ti"}, "series": ["Guests between the atoms in GaAlAs2 (P-4m2)", "Ti between the atoms in different crystals"], "results": {"r²SCAN": {"method": {"name": "r²SCAN supercell at one k-point, searched from several starting structures in PBEsol, corrected for its size, and set against HSE06's band edges, with the energies of the states that are stable or nearly so from a larger supercell of 96 atoms at four k-points", "program": "VASP 6.6.1 for the supercells and the alignment of the band edges, and our DFT code for the host's permittivities, gap in HSE06 and competing phases, with our own scripts for the search, the relaxations and the size correction", "known_error": "As it's run here, against 10 measured levels of interstitials (all in Si or Ge), this method was 0.08 eV off on average, or 7% of the gap (18% at worst), where guessing mid-gap is 27% off. Any that it didn't find in the gap (2) count as at its edge. That passed our mark. The tests of the method as it's run here weren't blind: the calculation, and our rules for which values count, were refined after results on those cases had been seen, though nothing was fitted to them. Formation energies were checked only for 8 interstitial 3d metals in Si, and were 0.43 eV (16%) from measured ones on average, and mostly too low.", "formation_energies": "They are VASP's, all lowered by 0.04 eV, which is our DFT code's difference from it on single points at a charge of +1, each with its own elements. That is because VASP's PAW files here are lighter."}, "values": {"host_band_gap_in_HSE06_eV": 1.85, "stable_charges": [2, 1, 0], "further_charges_may_be_stable": true, "transition_levels": [{"charges": "+2/+1", "above_valence_band_eV": 0.55, "below_conduction_band_eV": 1.29}, {"charges": "+1/0", "above_valence_band_eV": null, "below_conduction_band_eV": null}], "formation_energy_with_fermi_level_at_valence_band_top_eV": {"+4": 1.33, "+3": 1.38, "+2": 1.18, "+1": 1.73, "0": null}, "formation_energy_with_fermi_level_in_mid_gap_eV": 2.66, "growth_for_these_energies": {"favours_the_defect": "most", "chemical_potentials_from_elements_at_0_K_eV": {"Ti": -1.32}, "in_equilibrium_with": ["solid TiGa₃ from the Materials Project", "solid GaAs from the Materials Project", "solid TiAs from the Materials Project"]}, "unpaired_electrons": {"+2": 2, "+1": 3}}, "bader_charges": {"method": "Bader's partition of r²SCAN's density in our DFT code, on VASP's structures and spins, in units of e. They are usually much smaller than formal charges.", "by_the_cell's_charge": {"+2": {"guest": 1.21, "nearest_neighbours": [{"element": "Ga", "count": 2, "mean_charge": 0.66, "in_the_perfect_crystal": 0.79}, {"element": "Al", "count": 2, "mean_charge": 2.04, "in_the_perfect_crystal": 2.11}, {"element": "As", "count": 6, "mean_charge": -1.44, "in_the_perfect_crystal": -1.45}]}, "+1": {"guest": 1.04, "nearest_neighbours": [{"element": "Ga", "count": 2, "mean_charge": 0.63, "in_the_perfect_crystal": 0.79}, {"element": "Al", "count": 2, "mean_charge": 2.04, "in_the_perfect_crystal": 2.11}, {"element": "As", "count": 6, "mean_charge": -1.47, "in_the_perfect_crystal": -1.45}]}}}, "second_code": {"method": "Our DFT code repeated the stable states in r²SCAN as single points on VASP's structures and spins, with its own PAW files and its own energies of the elements. It then searched each for a lower electronic state, with the spin free and the atoms held. The structures, the band edges, any change in a larger supercell and any hydrogen-like estimate are taken from the first calculation, so those aren't checked.", "levels_above_valence_band": {"(+2/+1)": {"VASP_eV": 0.55, "dft_eV": 0.57, "difference_as_percent_of_the_gap": 0.8}}, "formation_energy_from_the_elements_in_mid_gap": {"VASP_eV": 1.37, "dft_eV": 1.33, "difference_as_percent": -3.0}, "search_by_charge": {"+2": "It found no state more than 0.05 eV lower.", "+1": "It found no state more than 0.05 eV lower."}}}, "HSE06": {"method": {"name": "HSE06 supercell at one k-point, with the atoms relaxed from where r²SCAN left them after a search in PBEsol, and corrected for its size, with r²SCAN's changes of energy in a larger supercell of 96 atoms at four k-points", "program": "Our DFT code, after the semilocal runs in VASP 6.6.1, with our own scripts for the search, the relaxations and the size correction", "known_error": "As it's run here, against 9 measured levels of interstitials (all in Si or Ge), this method was 0.13 eV off on average, or 12% of the gap (28% at worst), where guessing mid-gap is 26% off. Any that it didn't find in the gap (2) count as at its edge. That missed our pass mark, since it lacked over a fifth of the levels. It gave no value for 1 more. The tests of the method as it's run here weren't blind: the calculation, and our rules for which values count, were refined after results on those cases had been seen, though nothing was fitted to them."}, "values": {"host_band_gap_eV": 1.85, "stable_charges": [2, 1, 0], "further_charges_may_be_stable": true, "transition_levels": [{"charges": "+2/+1", "above_valence_band_eV": 0.67, "below_conduction_band_eV": 1.17}, {"charges": "+1/0", "above_valence_band_eV": null, "below_conduction_band_eV": null}]}}, "DD-RSH-CAM": {"method": {"name": "DD-RSH-CAM supercell at one k-point, with the atoms relaxed from where r²SCAN left them after a search in PBEsol, and corrected for its size, with r²SCAN's changes of energy in a larger supercell of 96 atoms at four k-points", "program": "Our DFT code, after the semilocal runs in VASP 6.6.1, with our own scripts for the search, the relaxations and the size correction", "known_error": "As it's run here, against 9 measured levels of interstitials (all in Si or Ge), this method was 0.23 eV off on average, or 20% of the gap (54% at worst), and mostly too high, where guessing mid-gap is 26% off. Any that it didn't find in the gap (2) count as at its edge. That missed our pass mark, since it lacked over a fifth of the levels. It gave no value for 1 more. The tests of the method as it's run here weren't blind: the calculation, and our rules for which values count, were refined after results on those cases had been seen, though nothing was fitted to them."}, "values": {"host_band_gap_eV": 2.01, "stable_charges": [2, 1, 0], "transition_levels": [{"charges": "+2/+1", "above_valence_band_eV": 0.85, "below_conduction_band_eV": 1.16}, {"charges": "+1/0", "above_valence_band_eV": 1.96, "below_conduction_band_eV": 0.05, "doubt": "One of its states may have a widely spread carrier, so it is less sure"}]}}}, "formation_energy_from_the_elements_in_mid_gap": {"about": "The guest comes from its element at 0 K, and any atom that it replaces returns to its own, so no compound limits their chemical potentials. The Fermi level is in the middle of HSE06's gap, and each method has its own lowest charge there. The elements have r²SCAN's structures and magnetic orders in each method, but for weak moments and moves worth under 0.05 eV, and any change that r²SCAN found in a larger supercell is added in each. Unless it's noted otherwise, the r²SCAN and rev-vdW-DF2 values are VASP's, shifted by our DFT code's difference from it on single points in r²SCAN. The HSE06 value comes from the same code and supercells as its levels, with no dispersion forces. The rev-vdW-DF2 value comes from single points in VASP on r²SCAN's structures and spins, at each charge within 0.5 eV of the lowest in r²SCAN. HSE06's and rev-vdW-DF2's formation energies haven't been checked against measurements.", "r²SCAN": {"program": "VASP, shifted towards our DFT code", "charge": 1, "energy_eV": 1.33}, "HSE06": {"no_value": "It isn't settled in this method."}, "rev-vdW-DF2": {"program": "VASP, shifted towards our DFT code", "charge": 1, "energy_eV": 1.65}, "agreement": {"on_the_sign": "they agree", "spread_eV": 0.32, "spread_as_percent_of_the_mean_size": 21}}, "explaining_quantities": {"about": "These are for the first supercell, and the charges that came out stable, except those whose energy is only an estimate. Each functional relaxes from the last one's structure, and stops once it's predicted to gain under 8 meV more (16 in r²SCAN, after its first step), so distances may be a few hundredths of an Å off its own minimum, or still the last one's. One k-point can split bonds that should be equal, by as much as 6% for a soft centre in a narrow gap, and so a splitting of that size doesn't show a real distortion. A guest's move off its site may be false too. Orbitals are Kohn–Sham ones at the supercell's one k-point, which misses the band edges, and count from that functional's own valence-band top with no correction for the cell's charge, so they aren't transition levels. The nearest atoms needn't all be bonded.", "host_band_edges_on_r²SCAN's_structure_with_the_mean_potentials_aligned": {"r²SCAN": {"valence_band_top_eV": 0.0, "conduction_band_bottom_eV": 1.45}, "HSE06": {"valence_band_top_eV": -0.2, "conduction_band_bottom_eV": 1.65}}, "host_static_permittivity_in_r²SCAN_principal_values": [11.8, 11.8, 11.8], "r²SCAN": {"moments_and_shares": "within VASP's atomic spheres", "by_charge": {"+2": {"nearest_atoms_Å": {"Ga": [2.64, 2.66], "Al": [2.67, 2.69], "As": [2.74, 2.81, 2.81, 2.84, 2.85, 2.9]}, "largest_move_of_a_host_atom_Å": 0.26, "the_cell's_moment_μB": 2, "moment_on_the_guest_μB": 1.43, "highest_filled_orbital": {"eV": 0.14, "percent_on_the_guest": 73}, "lowest_empty_orbital": {"eV": 0.81, "percent_on_the_guest": 72}}, "+1": {"nearest_atoms_Å": {"Ga": [2.59, 2.6], "Al": [2.66, 2.67], "As": [2.83, 2.83, 2.84, 2.84, 2.84, 2.88]}, "largest_move_of_a_host_atom_Å": 0.18, "the_cell's_moment_μB": 3, "moment_on_the_guest_μB": 1.79, "highest_filled_orbital": {"eV": 0.7, "percent_on_the_guest": 68}, "lowest_empty_orbital": {"eV": 1.77, "percent_on_the_guest": 30}}}}, "HSE06": {"moments_and_shares": "Hirshfeld's and Voronoi's, in our DFT code", "by_charge": {"+2": {"nearest_atoms_Å": {"Ga": [2.67, 2.68], "Al": [2.69, 2.7], "As": [2.73, 2.8, 2.8, 2.82, 2.83, 2.88]}, "largest_move_of_a_host_atom_Å": 0.27, "the_cell's_moment_μB": 2, "moment_on_the_guest_μB": 1.5, "highest_filled_orbital": {"eV": -0.2, "percent_on_the_guest": 48}, "lowest_empty_orbital": {"eV": 1.53, "percent_on_the_guest": 43}}, "+1": {"nearest_atoms_Å": {"Ga": [2.61, 2.61], "Al": [2.67, 2.67], "As": [2.82, 2.82, 2.83, 2.83, 2.83, 2.86]}, "largest_move_of_a_host_atom_Å": 0.19, "the_cell's_moment_μB": 3, "moment_on_the_guest_μB": 1.89, "highest_filled_orbital": {"eV": 0.63, "percent_on_the_guest": 49}, "lowest_empty_orbital": {"eV": 2.22, "percent_on_the_guest": 9}}}}, "DD-RSH-CAM": {"moments_and_shares": "Hirshfeld's and Voronoi's, in our DFT code", "by_charge": {"+2": {"nearest_atoms_Å": {"Ga": [2.69, 2.7], "Al": [2.69, 2.7], "As": [2.74, 2.8, 2.8, 2.81, 2.82, 2.87]}, "largest_move_of_a_host_atom_Å": 0.29, "the_cell's_moment_μB": 2, "moment_on_the_guest_μB": 1.55, "highest_filled_orbital": {"eV": -0.28, "percent_on_the_guest": 3}, "lowest_empty_orbital": {"eV": 1.82, "percent_on_the_guest": 34}}, "+1": {"nearest_atoms_Å": {"Ga": [2.62, 2.62], "Al": [2.67, 2.67], "As": [2.81, 2.82, 2.82, 2.82, 2.83, 2.85]}, "largest_move_of_a_host_atom_Å": 0.2, "the_cell's_moment_μB": 3, "moment_on_the_guest_μB": 1.92, "highest_filled_orbital": {"eV": 0.58, "percent_on_the_guest": 49}, "lowest_empty_orbital": {"eV": 2.33, "percent_on_the_guest": 7}}, "0": {"nearest_atoms_Å": {"Ga": [2.57, 2.59], "Al": [2.68, 2.69], "As": [2.81, 2.83, 2.84, 2.84, 2.84, 2.9]}, "largest_move_of_a_host_atom_Å": 0.19, "the_cell's_moment_μB": 2, "moment_on_the_guest_μB": 1.7, "highest_filled_orbital": {"eV": 1.8, "percent_on_the_guest": 13}, "lowest_empty_orbital": {"eV": 2.4, "percent_on_the_guest": 8}}}}}, "structure": {"host": {"relaxed_in": "r²SCAN", "relaxed_by": "our DFT code", "cell": {"a": 4.014, "c": 5.669}, "sites": [["Ga", "1a", 0, 0, 0], ["Al", "1c", 0.5, 0.5, 0.5], ["As", "2g", 0, 0.5, 0.2507]], "starting_structure": "an ordered model of a disordered alloy, made by putting other elements into a structure from the Materials Project or the Crystallography Open Database and relaxing it with the learned potential PET-OMat"}, "defect_in_r²SCAN": {"supercell_vectors_Å": [[-4.014, -8.028, -5.669], [4.014, -8.028, 5.669], [-8.028, 4.014, 5.669]], "the_16_nearest_atoms_from_the_guest_by_charge_Å": {"+2": [["Ga", -2.22, -0.03, -1.43], ["Ga", 2.23, 0.01, -1.46], ["Al", 0.03, 2.14, 1.61], ["Al", -0.03, -2.14, 1.62], ["As", 0.0, 0.0, -2.74], ["As", 1.98, -1.99, 0.08], ["As", -1.97, 2.0, 0.08], ["As", 2.01, 2.01, 0.06], ["As", -2.02, -2.01, 0.11], ["As", 0.0, 0.01, 2.9], ["Al", -0.01, -2.03, -4.15], ["Al", 0.0, 2.03, -4.17], ["Ga", -1.98, -4.03, -1.32], ["Ga", -1.97, 4.03, -1.34], ["Ga", 1.98, -4.04, -1.33], ["Al", -4.01, 1.95, 1.48]], "+1": [["Ga", -2.15, -0.01, -1.46], ["Ga", 2.14, -0.01, -1.47], ["Al", 0.02, 2.14, 1.59], ["Al", 0.0, -2.14, 1.59], ["As", -1.98, 2.02, 0.09], ["As", -0.02, 0.0, -2.83], ["As", -2.0, -2.01, 0.11], ["As", 1.99, -2.03, 0.07], ["As", 2.0, 2.02, 0.07], ["As", 0.0, 0.01, 2.88], ["Ga", -1.97, -4.0, -1.32], ["Al", -0.01, -2.03, -4.19], ["Al", -0.01, 2.03, -4.21], ["Ga", -1.98, 4.01, -1.35], ["Ga", 1.98, 4.02, -1.37], ["Ga", 1.99, -4.03, -1.36]]}}}, "notes": {"on all the methods": ["Charges from +4 to −2 were calculated, in a supercell of 48 atoms whose images lie 10.6 Å apart. There, at one mean-value k-point, away from Γ, VASP relaxed 116 defect structures with PBEsol, and then, with r²SCAN, the best at each charge that the defect held. A relaxation stops, often at its first step in the second functional, once it is predicted to gain under 4 meV more in the first or 8 meV in the second (16 after its first step), and that gain is counted. One that runs out of steps may have up to 50 meV left. The size correction (after Kumagai and Oba) uses a static permittivity of 11.8. Of the structures in PBEsol, 72 began from random places, at charges of +4, +3, +2, +1, 0 and −1. Where PBEsol left other forms near the best there, the lowest few were relaxed in r²SCAN too. Last, five in PBEsol began from the best structure of a nearby charge. That stage found no clearly lower state that is counted.", "Only its likeliest places and some random ones were calculated, so a lower one may have been missed.", "A guest that takes a host atom's site, and leaves that atom between the others, can count as this defect too, but the search often misses such forms. The values aren't compared with those of the two as separate defects, which may cost less.", "Only the nearest neighbours are listed, so longer bonds may be left out.", "Every value leaves out spin–orbit coupling, which in r²SCAN narrows the host's gap by 0.10 eV (7%).", "The host was relaxed with its symmetry kept. On a coarser k-mesh that both codes took, VASP's gap with the supercell's PAW files differs from our DFT code's in HSE06 by −0.003 eV (−0.2%), and in DD-RSH-CAM by −0.003 eV (−0.2%).", "DD-RSH-CAM's share of exact exchange comes from the electronic permittivity in r²SCAN, and wasn't made self-consistent. Fitted to the screening in the random-phase approximation on r²SCAN's bands, its inverse range is 1.20 Å⁻¹.", "The search can still miss a lower structure. In 91 settled defects of a random sample, twelve further random starting structures at each charge that they held lowered the least energy at some Fermi level by over 0.1 eV in 11, in r²SCAN's first supercell. The median of those falls was 0.4 eV (17% of the gap), and the largest 1.9 eV. Counting unstable charges too, 27 of 424 states fell by over 0.1 eV. This record's values include no such further random structures.", "To scale any error here, 0.1 eV is 5.4% of this crystal's gap in HSE06. The tests and other runs of ours that the methods' notes cite mostly used earlier builds of the programs."], "on r²SCAN": ["Aligned by the mean electrostatic potential, HSE06's valence-band top lies 0.20 eV below r²SCAN's, and its conduction-band bottom 0.19 eV above r²SCAN's, whose gap is 1.45 eV with the supercell's settings. Unless it is said below, a deep level stays put while those edges move, so its depth changes by that edge's shift.", "With r²SCAN, VASP also relaxed the states that are stable or nearly so in a larger supercell, of 96 atoms whose images lie 13.9 Å apart, and corrected them likewise. That changed their energies by +0.03 eV at +4, +0.12 eV at +3, +0.04 eV at +2 and +0.05 eV at +1. In that cell they and the perfect crystal were last relaxed with four k-points in place of one, which by itself changed their energies by up to 0.05 eV. One more state was run in that cell, but at a charge of −1, a carrier that was held in the first cell didn't stay localised there by our test, which can be too strict, so its energy is less sure. The results include those changes, while the structures and the relaxation that follows a capture are the first cell's. Any other charge takes the change of the nearest one that was repeated. Counting from the valence-band top, the first cell alone gave (+2/+1) at 0.55 eV; (+1/0) not settled.", "The level (+1/0) isn't given: a further electron may well be held like the one before it, but this method can't show how deeply. It isn't known whether the defect can turn negative.", "At a charge of +2, with two unpaired electrons and 91% of the atoms' spin on one Ti, it has 2 Ga at 2.65 Å, 2 Al at 2.68 Å and 6 As at 2.74 to 2.90 Å.", "At a charge of +4 it or the atoms near it can rearrange, but the best such structure that was found misses being stable by 0.15 eV where it comes nearest: it has 4 As at 2.46 Å.", "These energies put the crystal 4 meV per atom above its competing phases of other formulas, which is within the functional's error, so it is taken as level with them, which narrows the chemical potentials' range or fixes them. From its element at 0 K, whatever else that would form, it costs 1.32 eV less.", "Of that relaxation, 0.03 eV is the correction for the cell's size, mostly for the ions' polarisation beyond it. The motion and its forces are only those within the cell. By the forces that set off that motion, the phonons' mean energy is 29 meV, and so the Huang–Rhys factor is 4.1. That makes the band 0.14 eV wide at half its height in the cold, and 0.19 eV at 300 K. The two states' parabolas cross 2.9 eV up, which is the classical barrier to capture without light. Any error in HSE06's gap passes into these energies. Stiff modes rule the phonons' mean energy, so the Huang–Rhys factor is a lower bound. This isn't the light of a transition within Ti's own d or f shells, which wasn't calculated. In our tests of an earlier version of this method in GaN, emission peaks were 0.15 to 0.9 eV too low, or 4 to 26% of its gap.", "Where Ti has a partly filled d or f shell, its levels are less sure, since r²SCAN misplaces such a shell.", "These further numbers aren't settled. By r²SCAN's own states, at +4, +3, +2, +1, 0, −1 and −2, (+1/0) lies 0.33 eV inside the conduction band.", "These numbers aren't settled, and are only for information. With the Fermi level at the valence-band top, the formation energy came out at 3.56 eV or less at a charge of 0. A bound isn't a run's energy, but that of the next charge with a weakly bound carrier added.", "With the Fermi level at the valence-band top, the formation energy is 5.54 eV at a charge of −1 and 8.20 eV at −2. By these runs those charges are never stable, and in a larger cell the defect may not keep them.", "The size correction reaches 2.8 eV in the first supercell, so the energy at a charge of +4 and +3 is less sure.", "The chemical potentials rest on energies at 0 K in r²SCAN, by our DFT code, of the elements, the host and any competing phases, each relaxed within its symmetry and searched for lower magnetic states in small cells. Those phases were picked from lists of known and predicted crystals by earlier calculations and learned potentials' estimates, so one may have been missed. Unmeasured cells that seem to be only the host with a little of the guest weren't counted."], "on HSE06": ["Our DFT code then relaxed the perfect cell and nine of the defect's structures in HSE06, on the same lattice. The perfect cell's atoms hardly moved. The valence-band top and the gap of 1.85 eV are HSE06's by our DFT code for the crystal's own cell, whose atoms were relaxed likewise, but on a k-mesh and with its symmetry kept. That hardly changed the gap.", "At each structure's end our DFT code searched for a lower electronic state, with the net spin free. The atoms were held in that search, so it can miss a state that is lower only once they have moved. At a charge of 0 the state that counts is that search's, with two unpaired electrons, and lies 0.48 eV below the state with no net spin from which the search began, which is part of its gain on relaxing.", "With r²SCAN, VASP also relaxed the states that are stable or nearly so in a larger supercell, of 96 atoms whose images lie 13.9 Å apart, and corrected them likewise. That changed their energies by +0.03 eV at +4, +0.12 eV at +3, +0.04 eV at +2 and +0.05 eV at +1. In that cell they and the perfect crystal were last relaxed with four k-points in place of one, which by itself changed their energies by up to 0.05 eV. One more state was run in that cell, but at a charge of −1, a carrier that was held in the first cell didn't stay localised there by our test, which can be too strict, so its energy is less sure. HSE06 wasn't run in that cell, and its energies at those charges are given the same changes. Any other charge takes the change of the nearest one that was repeated.", "It isn't known whether the defect can turn negative.", "Counting from the valence-band top, the study from r²SCAN's energies, in the same gap, has (+2/+1) at 0.55 eV; (+1/0) not settled.", "At a charge of +1, with three unpaired electrons and 63% of the atoms' spin on one Ti, it has 2 Ga at 2.61 Å, 2 Al at 2.67 Å and 6 As at 2.82 to 2.86 Å.", "At a charge of +4 it can rearrange, but the best such structure that was found misses being stable by 0.46 eV where it comes nearest: it has 4 As at 2.45 Å.", "The defect's own relaxation in HSE06 gained 0.01 eV at +4, 0.00 eV at +3, 0.01 eV at +2, 0.01 eV at +1, 0.49 eV at 0, 0.01 eV at −1 and 0.01 eV at −2.", "Of that relaxation, 0.03 eV is the correction for the cell's size, mostly for the ions' polarisation beyond it. The motion and its forces are only those within the cell. By the forces that set off that motion, the phonons' mean energy is 29 meV, and so the Huang–Rhys factor is 5.0. That makes the band 0.15 eV wide at half its height in the cold, and 0.21 eV at 300 K. The two states' parabolas cross 1.9 eV up, which is the classical barrier to capture without light. Any error in HSE06's gap passes into these energies. Stiff modes rule the phonons' mean energy, so the Huang–Rhys factor is a lower bound. This isn't the light of a transition within Ti's own d or f shells, which wasn't calculated. This hybrid's light, as it's calculated here, wasn't checked against measurement.", "Where Ti has a partly filled d or f shell, its levels are less sure, since its starting structures and spins come from semilocal functionals, and a hybrid too can misplace such a shell.", "These further numbers aren't settled. By HSE06's own states, at +4, +3, +2, +1, 0, −1 and −2, (+1/0) lies 0.02 eV inside the conduction band."], "on DD-RSH-CAM": ["Our DFT code then relaxed the perfect cell and nine of the defect's structures in DD-RSH-CAM, on the same lattice. The perfect cell's atoms moved by up to 0.01 Å, which gained 0.01 eV, and the defect's structures were given the same moves beforehand. The valence-band top and the gap of 2.01 eV are DD-RSH-CAM's by our DFT code for the crystal's own cell, whose atoms were relaxed likewise, but on a k-mesh and with its symmetry kept. That narrowed the gap by 0.01 eV. DD-RSH-CAM's share of exact exchange falls from 100% at short range to 10% at long range, which is the inverse of the crystal's electronic permittivity, and is half way between at 0.4 Å.", "A carrier that is widely spread in r²SCAN isn't shown to be localised in the hybrid. Such an electron's level is less sure, and for interstitial 3d metals in Si has come out too shallow.", "At each structure's end our DFT code searched for a lower electronic state, with the net spin free. The atoms were held in that search, so it can miss a state that is lower only once they have moved. At a charge of 0 the state that counts is that search's, with two unpaired electrons, and lies 0.64 eV below the state with no net spin from which the search began, which is part of its gain on relaxing. At a charge of −2 it found a state 0.13 eV lower, with a net moment of 2.0 μB, which isn't counted, since a carrier is in a band or a wide orbital there, which gains too much by exchange with itself in so small a cell.", "With r²SCAN, VASP also relaxed the states that are stable or nearly so in a larger supercell, of 96 atoms whose images lie 13.9 Å apart, and corrected them likewise. That changed their energies by +0.03 eV at +4, +0.12 eV at +3, +0.04 eV at +2 and +0.05 eV at +1. In that cell they and the perfect crystal were last relaxed with four k-points in place of one, which by itself changed their energies by up to 0.05 eV. One more state was run in that cell, but at a charge of −1, a carrier that was held in the first cell didn't stay localised there by our test, which can be too strict, so its energy is less sure. DD-RSH-CAM wasn't run in that cell, and its energies at those charges are given the same changes. Any other charge takes the change of the nearest one that was repeated.", "No negative state was found to be stable in the gap (though the crossing (0/−1) lies only 0.28 eV inside the conduction band).", "Counting from the valence-band top, the study from r²SCAN's energies, in HSE06's gap of 1.8 eV, has (+2/+1) at 0.55 eV; (+1/0) not settled.", "At a charge of +2, with two unpaired electrons and 77% of the atoms' spin on one Ti, it has 2 Ga at 2.69 Å, 2 Al at 2.70 Å and 6 As at 2.74 to 2.87 Å. At a charge of +1, with three unpaired electrons and 64% of the atoms' spin on one Ti, it has 2 Ga at 2.62 Å, 2 Al at 2.67 Å and 6 As at 2.81 to 2.85 Å. At a charge of 0, with two unpaired electrons and 73% of the atoms' spin on one Ti, it has 2 Ga at 2.58 Å, 2 Al at 2.68 Å and 6 As at 2.81 to 2.90 Å.", "At a charge of +4 it can rearrange, but the best such structure that was found misses being stable by 0.69 eV where it comes nearest: it has 4 As at 2.45 Å.", "The defect's own relaxation in DD-RSH-CAM gained 0.00 eV at +4, 0.01 eV at +3, 0.02 eV at +2, 0.01 eV at +1, 0.65 eV at 0, 0.03 eV at −1 and 0.02 eV at −2.", "The atoms then move, by 1.7 amu^½ Å in mass-weighted distance, and give 0.16 eV to phonons, so the emission peaks at 1.00 eV. Of that relaxation, 0.03 eV is the correction for the cell's size, mostly for the ions' polarisation beyond it. The motion and its forces are only those within the cell. By the forces that set off that motion, the phonons' mean energy is 29 meV, and so the Huang–Rhys factor is 5.4. That makes the band 0.16 eV wide at half its height in the cold, and 0.22 eV at 300 K. The two states' parabolas cross 1.6 eV up, which is the classical barrier to capture without light. Any error in DD-RSH-CAM's gap passes into these energies. Stiff modes rule the phonons' mean energy, so the Huang–Rhys factor is a lower bound. This isn't the light of a transition within Ti's own d or f shells, which wasn't calculated. This hybrid's light, as it's calculated here, wasn't checked against measurement.", "Where Ti has a partly filled d or f shell, its levels are less sure, since its starting structures and spins come from semilocal functionals, and a hybrid too can misplace such a shell."]}, "run_times": ["HSE06 single point, with a search for lower states, in our DFT code (48 atoms): 12 s on one H200.", "HSE06 relaxation, with a search for lower states, in our DFT code (48 atoms): 17 s on one H200.", "HSE06 band edges of the host in our DFT code, 2 runs (4 atoms): 5 to 9 s each on 16 vCPUs (AMD EPYC).", "HSE06 relaxation of the host's own cell in our DFT code (4 atoms): 9 s on 8 vCPUs (AMD EPYC).", "HSE06 relaxation, with a search for lower states, in our DFT code, 9 runs (49 atoms): 314 to 1,301 s each on 8 vCPUs (AMD EPYC, Intel Xeon).", "DD-RSH-CAM single point, with a search for lower states, in our DFT code (48 atoms): 21 s on one H200.", "DD-RSH-CAM relaxation, with a search for lower states, in our DFT code (48 atoms): 13 s on one H100.", "DD-RSH-CAM band edges of the host in our DFT code, 2 runs (4 atoms): 5 to 10 s each on 16 vCPUs (AMD EPYC).", "DD-RSH-CAM relaxation of the host's own cell in our DFT code (4 atoms): 11 s on 8 vCPUs (AMD EPYC).", "DD-RSH-CAM relaxation, with a search for lower states, in our DFT code, 9 runs (49 atoms): 588 to 2,862 s each on 8 vCPUs (AMD EPYC, Intel Xeon).", "HSE06 single point, with a search for lower states, in our DFT code (49 atoms): 179 s on 8 vCPUs (AMD EPYC).", "DD-RSH-CAM single point, with a search for lower states, in our DFT code (49 atoms): 209 s on 8 vCPUs (AMD EPYC).", "HSE06 single point of a reference in our DFT code (2 atoms): 21 s on 8 vCPUs (AMD EPYC).", "r²SCAN single point, with a search for lower states, in our DFT code, 3 runs (48 to 49 atoms): 27 to 65 s each on 8 vCPUs (AMD EPYC).", "r²SCAN single point of a reference in our DFT code (2 atoms): 8 s on 8 vCPUs (AMD EPYC)."]}